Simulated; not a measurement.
{"formula": "FeBr2", "space_group": "P-3m1", "property": "the electronic and static permittivities, Born charges and optical vibrations at Γ", "method": {"name": "the dielectric response, starting from the crystal as relaxed in r²SCAN+D4", "program": "our DFT code", "run_in": "r²SCAN+D4, with HSE06's ε∞", "as_run": ["Our DFT code calculated the vibrations at Γ and the Born charges in r²SCAN+D4, from the forces and the Berry phases with atoms moved, for the relaxed crystal, in its magnetic order and averaged over that order's domains. Perturbation theory here doesn't take that functional with spin, so the electronic permittivity is HSE06's, on the same structure. In our tests HSE06's electronic permittivity was 5% below the measured one in MnO, and 7 to 25% below PBEsol+U's in four oxides."], "by_quantity": ["birefringence: HSE06, on the structure from r²SCAN+D4, of the electrons alone, at long wavelengths; in size", "electronic permittivity: HSE06, on the structure from r²SCAN+D4", "refractive index: HSE06, on the structure from r²SCAN+D4, of the electrons alone, at long wavelengths"], "in_general": "Perturbation theory gives the electronic permittivity and, except in most magnets, the Born charges. Where it can't take the ground state's functional, another stands in. Harmonic vibrations give the ions' part. Against measurements, r²SCAN's electronic permittivity was typically 5% off (HSE06's 2%), at worst 31% high or 66% low, and the top frequency 3%. Across 120 crystals, r²SCAN's static permittivity was typically 4% off below 20, and 21% above. Our DFT code gives the electrons' response and force constants. A repeat uses VASP. Our own scripts take slopes where runs give only forces or Berry phases, impose symmetry and sum rules, find the modes, and apply Gonze and Lee's formulas."}, "notes": ["Our DFT code calculated the vibrations at Γ and the Born charges in r²SCAN+D4, from the forces and the Berry phases with atoms moved, for the relaxed crystal, in its magnetic order and averaged over that order's domains. Perturbation theory here doesn't take that functional with spin, so the electronic permittivity is HSE06's, on the same structure. In our tests HSE06's electronic permittivity was 5% below the measured one in MnO, and 7 to 25% below PBEsol+U's in four oxides."], "structure": {"cell": {"a": 3.744, "c": 6.255}, "sites": [["Fe", "1a", 0, 0, 0], ["Br", "2d", "1/3", "2/3", 0.2365]], "relaxed_in": "r²SCAN+D4", "starting_structure": "a measured one from the Crystallography Open Database"}, "values": {"electronic_permittivity": "3.91 (in HSE06, on the structure from r²SCAN+D4)", "static_permittivity": 19.6, "refractive_index": "1.976 (in HSE06, on the structure from r²SCAN+D4)", "birefringence": "0.221 (in HSE06, on the structure from r²SCAN+D4)", "lowest_optical_vibration_at_Γ_in_cm⁻¹": "92 (in r²SCAN+D4)", "highest_vibration_at_Γ_without_the_longitudinal_shift_in_cm⁻¹": "208 (in r²SCAN+D4)", "highest_vibration_at_Γ_with_the_longitudinal_shift_in_cm⁻¹": 385}, "notes_on_the_results": {"notes": ["Electronic permittivity ε∞, with the ions held: 4.19 in the plane of a and b and 3.33 along c, with a mean of 3.91. Well below the gap and above the vibrations, the mean gives a refractive index of 1.976, and the birefringence is 0.221, with the lower index for a field along c.", "Born charges in e, as means over directions: Fe −3.42 (principal values −5.80, −5.80 and +1.34), Br +1.71 (principal values −0.67, +2.90 and +2.90).", "Static permittivity, with the ions free and the cell held: 27.4 in the plane of a and b and 3.99 along c, with a mean of 19.6. Of the 15.7 that the ions add to the mean, 15.5 comes from the vibration at 151 cm⁻¹ (kinetic energy 74% Fe and 26% Br). The polar vibrations' mean frequency, weighted by what each adds and taken over inverse squares, is 151 cm⁻¹.", "Optical vibrations at Γ, without the longitudinal shift, in cm⁻¹: 92 (×2), 151* (×2), 157, 208*. Those marked * are infrared-active. The lowest one's kinetic energy is 100% Br, and the highest one's 74% Fe and 26% Br. With the field that a long polar wave brings, the highest frequency in any direction is 385 cm⁻¹.", "For comparison, the crystal was relaxed again and calculated wholly in PBEsol, with a U of 3.5 eV on Fe, without dispersion forces. Its volume there is 4.3% larger. That gives a mean electronic permittivity of 4.17 and a static one of 6.93, with the lowest vibration at 91 cm⁻¹."]}, "run_times": {"this_calculation": ["Our DFT code, r²SCAN+D4 finite-difference Γ-point phonons with their ground state, with its SCF unconverged (12 atoms, 96 k-points, spin-polarised): 2.3 min on 16 vCPUs (AMD EPYC).", "Our DFT code, r²SCAN+D4 finite-difference Γ-point phonons with their ground state (12 atoms, 96 k-points, spin-polarised): 31 min on 16 vCPUs (Intel Xeon).", "Our DFT code, r²SCAN+D4 single point with Berry-phase polarisation, 10 runs (12 atoms, 150 k-points, spin-polarised): 39 s to 17 min each on 16 vCPUs, summing to 1.7 h.", "Our DFT code, HSE06 single point (12 atoms, 30 k-points, spin-polarised): 12 min on 16 vCPUs (Intel Xeon).", "Our DFT code, HSE06 DFPT permittivity and Born charges with their ground state (12 atoms, 30 k-points, spin-polarised): 31 min on 32 vCPUs (AMD EPYC).", "Our DFT code, PBEsol+U single point, 4 runs (12 atoms, spin-polarised): from 4 s to 12 s (both of those: 18 k-points, light settings) on 4 vCPUs, summing to 31 s.", "Our DFT code, PBEsol+U search for the lowest filling of the orbitals, 2 runs (12 atoms, 9 k-points, spin-polarised, light settings): 3 to 31 s each on 4 vCPUs.", "Our DFT code, PBEsol+U relaxation, 2 runs (12 atoms, spin-polarised): 14 s (120 k-points, 2 steps) and 92 s (30 k-points, 17 steps) on 16 vCPUs (AMD EPYC).", "Our DFT code, PBEsol+U single point with band energies, 2 runs (12 atoms, 120 k-points, spin-polarised): 10 s (bands at 20 k-points) and 12 s (bands at 78 k-points) on 16 vCPUs (AMD EPYC).", "Our DFT code, PBEsol+U DFPT Γ-point phonons, permittivity and Born charges with their ground state (12 atoms, 48 k-points, 64-point k-mesh for the field's response in a reduced basis, 240-point k-mesh for the sum of the electric susceptibility, spin-polarised): 9.8 min on 16 vCPUs (AMD EPYC).", "Together these used 59 vCPU-hours."]}}